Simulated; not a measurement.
{"series": "A free film of Hf0.5Zr0.5O2, 6 layers of cations thick, with 4 in each, at its crystal's own lattice, doped with 1 × (1 La for Hf and 1 F for O) in the cell", "what_changes": "the phase and its face", "about": "These values are gathered from the members' own records, and the series may have further members that aren't given here. A pair of members is compared in the methods that have both. The methods disagree on it if two put it in opposite orders, each by more than any stated margin, and it's otherwise too close to tell if one is within that margin. Signs are counted likewise. A percentage is null where the mean size is within the margin. Agreement between methods doesn't show that they're right.", "quantities": [{"quantity": "the segregation energy from the middle to the top layer, in eV for each atom of the first-named dopant", "methods_and_checks": ["Single points, in VASP unless another code is named, on r²SCAN+rVV10 structures that the learned potential PET-MAD searched, at 0 K with static nuclei. One-shot HSE06 is HSE06's energy and levels on r²SCAN+rVV10's orbitals, without self-consistency. Each member is in the lowest form that was found to keep its phase and its dopants' depth, and their sites in those needn't be alike. r²SCAN+rVV10's segregation energies, against 4 estimated from annealed surfaces (Y in ZrO2 and Al2O3, Ca in MgO and Mg in Al2O3): 143% off on average (our mark is 50%), and 3 are too large in size; 4 of 4 have the right sign. This missed our marks. Their trends across dopants, and the solution energies, are unchecked. A search with twice the effort, from another seed, found a lower form, by over 0.05 eV a cell, in 3 of 35 of the dopants' depths that keep their phase. The largest gain was 1.05 eV a cell, or 70% of their mean solution energy."], "members": [{"member": "monoclinic (P2₁/c), (-111)", "r²SCAN+rVV10": -2.514, "r²SCAN": -2.5, "PBEsol": -2.338, "LDA": -2.37, "one-shot HSE06": -2.561}, {"member": "monoclinic (P2₁/c), (001)", "note": "Its record lists doubts.", "r²SCAN+rVV10": -2.26, "r²SCAN": -2.27, "PBEsol": -2.171, "LDA": -2.176, "one-shot HSE06": -2.349}, {"member": "polar orthorhombic (Pca2₁), (001), with 2 × (OH⁻ added on the polarisation's positive face and H⁺ added on its negative one)", "note": "Its record lists doubts. With the dopants in the middle, the bonds of a face's layer change by 0.33 Å, though the film passes our mark, so the values that count from it include that rearrangement. Its top is the polarisation's negative face.", "r²SCAN+rVV10": -2.009, "r²SCAN": -1.916, "PBEsol": -1.784, "LDA": -1.838, "one-shot HSE06": -1.847}, {"member": "polar orthorhombic (Pca2₁), (100)", "note": "Its record lists doubts.", "r²SCAN+rVV10": -2.311, "r²SCAN": -2.25, "PBEsol": -2.077, "LDA": -2.081, "one-shot HSE06": -2.215}, {"member": "tetragonal (P4₂/nmc), (101)", "note": "Its record lists doubts. With the dopants in the second layer, the F has ended at the top face, so the values there include its own segregation.", "r²SCAN+rVV10": -2.124, "r²SCAN": -2.03, "PBEsol": -2.003, "LDA": -2.185, "one-shot HSE06": -2.061}], "agreement": {"margin": 0.03, "all methods": {"on_each_member's_sign": {"agree": 5, "disagree": 0}, "on_each_pair's_order": {"agree": 7, "disagree": 2, "too_close_to_tell": 1}}, "r²SCAN against r²SCAN+rVV10": {"on_each_member's_sign": {"agree": 5, "disagree": 0}, "on_each_pair's_order": {"agree": 9, "disagree": 0, "too_close_to_tell": 1}, "mean_difference": 0.0504, "mean_absolute_difference_as_percent_of_the_mean_size": 2.4, "mean_absolute_difference_in_changes_between_members_as_percent_of_their_mean_size": 24.0}, "PBEsol against r²SCAN+rVV10": {"on_each_member's_sign": {"agree": 5, "disagree": 0}, "on_each_pair's_order": {"agree": 9, "disagree": 1}, "mean_difference": 0.169, "mean_absolute_difference_as_percent_of_the_mean_size": 7.5, "mean_absolute_difference_in_changes_between_members_as_percent_of_their_mean_size": 32.9}, "LDA against r²SCAN+rVV10": {"on_each_member's_sign": {"agree": 5, "disagree": 0}, "on_each_pair's_order": {"agree": 7, "disagree": 2, "too_close_to_tell": 1}, "mean_difference": 0.114, "mean_absolute_difference_as_percent_of_the_mean_size": 6.2, "mean_absolute_difference_in_changes_between_members_as_percent_of_their_mean_size": 55.9}, "one-shot HSE06 against r²SCAN+rVV10": {"on_each_member's_sign": {"agree": 5, "disagree": 0}, "on_each_pair's_order": {"agree": 9, "disagree": 1}, "mean_difference": 0.037, "mean_absolute_difference_as_percent_of_the_mean_size": 4.1, "mean_absolute_difference_in_changes_between_members_as_percent_of_their_mean_size": 53.9}}}, {"quantity": "the segregation energy from the middle to the second layer, in eV for each atom of the first-named dopant", "methods_and_checks": ["Single points, in VASP unless another code is named, on r²SCAN+rVV10 structures that the learned potential PET-MAD searched, at 0 K with static nuclei. One-shot HSE06 is HSE06's energy and levels on r²SCAN+rVV10's orbitals, without self-consistency. Each member is in the lowest form that was found to keep its phase and its dopants' depth, and their sites in those needn't be alike. r²SCAN+rVV10's segregation energies, against 4 estimated from annealed surfaces (Y in ZrO2 and Al2O3, Ca in MgO and Mg in Al2O3): 143% off on average (our mark is 50%), and 3 are too large in size; 4 of 4 have the right sign. This missed our marks. Their trends across dopants, and the solution energies, are unchecked. A search with twice the effort, from another seed, found a lower form, by over 0.05 eV a cell, in 3 of 35 of the dopants' depths that keep their phase. The largest gain was 1.05 eV a cell, or 70% of their mean solution energy."], "members": [{"member": "monoclinic (P2₁/c), (-111)", "r²SCAN+rVV10": -0.044, "r²SCAN": -0.029, "PBEsol": -0.044, "LDA": -0.06, "one-shot HSE06": -0.016}, {"member": "monoclinic (P2₁/c), (001)", "note": "Its record lists doubts.", "r²SCAN+rVV10": -0.525, "r²SCAN": -0.546, "PBEsol": -0.67, "LDA": -0.718, "one-shot HSE06": -0.685}, {"member": "polar orthorhombic (Pca2₁), (100)", "note": "Its record lists doubts.", "r²SCAN+rVV10": -0.459, "r²SCAN": -0.437, "PBEsol": -0.589, "LDA": -0.644, "one-shot HSE06": -0.509}, {"member": "tetragonal (P4₂/nmc), (101)", "note": "Its record lists doubts. With the dopants in the second layer, the F has ended at the top face, so the values there include its own segregation.", "r²SCAN+rVV10": -0.228, "r²SCAN": -0.233, "PBEsol": -0.286, "LDA": -0.278, "one-shot HSE06": -0.293}], "agreement": {"margin": 0.03, "all methods": {"on_each_member's_sign": {"agree": 3, "disagree": 0, "too_close_to_tell": 1}, "on_each_pair's_order": {"agree": 6, "disagree": 0}}, "r²SCAN against r²SCAN+rVV10": {"on_each_member's_sign": {"agree": 3, "disagree": 0, "too_close_to_tell": 1}, "on_each_pair's_order": {"agree": 6, "disagree": 0}, "mean_difference": 0.00275, "mean_absolute_difference_as_percent_of_the_mean_size": 5.0, "mean_absolute_difference_in_changes_between_members_as_percent_of_their_mean_size": 8.9}, "PBEsol against r²SCAN+rVV10": {"on_each_member's_sign": {"agree": 4, "disagree": 0}, "on_each_pair's_order": {"agree": 6, "disagree": 0}, "mean_difference": -0.0832, "mean_absolute_difference_as_percent_of_the_mean_size": 26.5, "mean_absolute_difference_in_changes_between_members_as_percent_of_their_mean_size": 30.3}, "LDA against r²SCAN+rVV10": {"on_each_member's_sign": {"agree": 4, "disagree": 0}, "on_each_pair's_order": {"agree": 6, "disagree": 0}, "mean_difference": -0.111, "mean_absolute_difference_as_percent_of_the_mean_size": 35.4, "mean_absolute_difference_in_changes_between_members_as_percent_of_their_mean_size": 39.8}, "one-shot HSE06 against r²SCAN+rVV10": {"on_each_member's_sign": {"agree": 3, "disagree": 0, "too_close_to_tell": 1}, "on_each_pair's_order": {"agree": 6, "disagree": 0}, "mean_difference": -0.0617, "mean_absolute_difference_as_percent_of_the_mean_size": 24.1, "mean_absolute_difference_in_changes_between_members_as_percent_of_their_mean_size": 34.6}}}, {"quantity": "the segregation energy from the second to the top layer, in eV for each atom of the first-named dopant", "methods_and_checks": ["Single points, in VASP unless another code is named, on r²SCAN+rVV10 structures that the learned potential PET-MAD searched, at 0 K with static nuclei. One-shot HSE06 is HSE06's energy and levels on r²SCAN+rVV10's orbitals, without self-consistency. Each member is in the lowest form that was found to keep its phase and its dopants' depth, and their sites in those needn't be alike. r²SCAN+rVV10's segregation energies, against 4 estimated from annealed surfaces (Y in ZrO2 and Al2O3, Ca in MgO and Mg in Al2O3): 143% off on average (our mark is 50%), and 3 are too large in size; 4 of 4 have the right sign. This missed our marks. Their trends across dopants, and the solution energies, are unchecked. A search with twice the effort, from another seed, found a lower form, by over 0.05 eV a cell, in 3 of 35 of the dopants' depths that keep their phase. The largest gain was 1.05 eV a cell, or 70% of their mean solution energy."], "members": [{"member": "monoclinic (P2₁/c), (-111)", "r²SCAN+rVV10": -2.47, "r²SCAN": -2.471, "PBEsol": -2.295, "LDA": -2.31, "one-shot HSE06": -2.545}, {"member": "monoclinic (P2₁/c), (001)", "note": "Its record lists doubts.", "r²SCAN+rVV10": -1.735, "r²SCAN": -1.724, "PBEsol": -1.501, "LDA": -1.458, "one-shot HSE06": -1.665}, {"member": "polar orthorhombic (Pca2₁), (100)", "note": "Its record lists doubts.", "r²SCAN+rVV10": -1.852, "r²SCAN": -1.813, "PBEsol": -1.488, "LDA": -1.437, "one-shot HSE06": -1.707}, {"member": "tetragonal (P4₂/nmc), (101)", "note": "Its record lists doubts. With the dopants in the second layer, the F has ended at the top face, so the values there include its own segregation.", "r²SCAN+rVV10": -1.896, "r²SCAN": -1.798, "PBEsol": -1.718, "LDA": -1.907, "one-shot HSE06": -1.767}], "agreement": {"margin": 0.03, "all methods": {"on_each_member's_sign": {"agree": 4, "disagree": 0}, "on_each_pair's_order": {"agree": 4, "disagree": 0, "too_close_to_tell": 2}}, "r²SCAN against r²SCAN+rVV10": {"on_each_member's_sign": {"agree": 4, "disagree": 0}, "on_each_pair's_order": {"agree": 5, "disagree": 0, "too_close_to_tell": 1}, "mean_difference": 0.0368, "mean_absolute_difference_as_percent_of_the_mean_size": 1.9, "mean_absolute_difference_in_changes_between_members_as_percent_of_their_mean_size": 14.5}, "PBEsol against r²SCAN+rVV10": {"on_each_member's_sign": {"agree": 4, "disagree": 0}, "on_each_pair's_order": {"agree": 5, "disagree": 0, "too_close_to_tell": 1}, "mean_difference": 0.238, "mean_absolute_difference_as_percent_of_the_mean_size": 12.0, "mean_absolute_difference_in_changes_between_members_as_percent_of_their_mean_size": 27.7}, "LDA against r²SCAN+rVV10": {"on_each_member's_sign": {"agree": 4, "disagree": 0}, "on_each_pair's_order": {"agree": 5, "disagree": 0, "too_close_to_tell": 1}, "mean_difference": 0.21, "mean_absolute_difference_as_percent_of_the_mean_size": 10.9, "mean_absolute_difference_in_changes_between_members_as_percent_of_their_mean_size": 62.0}, "one-shot HSE06 against r²SCAN+rVV10": {"on_each_member's_sign": {"agree": 4, "disagree": 0}, "on_each_pair's_order": {"agree": 6, "disagree": 0}, "mean_difference": 0.0673, "mean_absolute_difference_as_percent_of_the_mean_size": 5.3, "mean_absolute_difference_in_changes_between_members_as_percent_of_their_mean_size": 32.0}}}, {"quantity": "the solution energy in the middle, against the dopants' and the host's own compounds and free HF and H2O at 0 K, in eV for each atom of the first-named dopant", "methods_and_checks": ["Single points, in VASP unless another code is named, on r²SCAN+rVV10 structures that the learned potential PET-MAD searched, at 0 K with static nuclei. One-shot HSE06 is HSE06's energy and levels on r²SCAN+rVV10's orbitals, without self-consistency. Each member is in the lowest form that was found to keep its phase and its dopants' depth, and their sites in those needn't be alike. r²SCAN+rVV10's segregation energies, against 4 estimated from annealed surfaces (Y in ZrO2 and Al2O3, Ca in MgO and Mg in Al2O3): 143% off on average (our mark is 50%), and 3 are too large in size; 4 of 4 have the right sign. This missed our marks. Their trends across dopants, and the solution energies, are unchecked. A search with twice the effort, from another seed, found a lower form, by over 0.05 eV a cell, in 3 of 35 of the dopants' depths that keep their phase. The largest gain was 1.05 eV a cell, or 70% of their mean solution energy."], "members": [{"member": "monoclinic (P2₁/c), (-111)", "r²SCAN+rVV10": 0.093, "r²SCAN": 0.143, "PBEsol": 0.123, "LDA": -0.108, "one-shot HSE06": 0.228}, {"member": "monoclinic (P2₁/c), (001)", "note": "Its record lists doubts.", "r²SCAN+rVV10": -0.613, "r²SCAN": -0.522, "PBEsol": -0.444, "LDA": -0.716, "one-shot HSE06": -0.408}, {"member": "polar orthorhombic (Pca2₁), (001), with 2 × (OH⁻ added on the polarisation's positive face and H⁺ added on its negative one)", "note": "Its record lists doubts. With the dopants in the middle, the bonds of a face's layer change by 0.33 Å, though the film passes our mark, so the values that count from it include that rearrangement. Its top is the polarisation's negative face.", "r²SCAN+rVV10": -0.823, "r²SCAN": -0.822, "PBEsol": -0.8, "LDA": -1.065, "one-shot HSE06": -0.84}, {"member": "polar orthorhombic (Pca2₁), (100)", "note": "Its record lists doubts.", "r²SCAN+rVV10": -0.25, "r²SCAN": -0.225, "PBEsol": -0.246, "LDA": -0.517, "one-shot HSE06": -0.211}, {"member": "tetragonal (P4₂/nmc), (101)", "note": "Its record lists doubts. With the dopants in the second layer, the F has ended at the top face, so the values there include its own segregation.", "r²SCAN+rVV10": -0.869, "r²SCAN": -0.917, "PBEsol": -0.807, "LDA": -0.917, "one-shot HSE06": -0.866}], "agreement": {"margin": 0.03, "all methods": {"on_each_member's_sign": {"agree": 4, "disagree": 1}, "on_each_pair's_order": {"agree": 9, "disagree": 1}}, "r²SCAN against r²SCAN+rVV10": {"on_each_member's_sign": {"agree": 5, "disagree": 0}, "on_each_pair's_order": {"agree": 10, "disagree": 0}, "mean_difference": 0.0238, "mean_absolute_difference_as_percent_of_the_mean_size": 8.1, "mean_absolute_difference_in_changes_between_members_as_percent_of_their_mean_size": 13.1}, "PBEsol against r²SCAN+rVV10": {"on_each_member's_sign": {"agree": 5, "disagree": 0}, "on_each_pair's_order": {"agree": 9, "disagree": 0, "too_close_to_tell": 1}, "mean_difference": 0.0576, "mean_absolute_difference_as_percent_of_the_mean_size": 10.9, "mean_absolute_difference_in_changes_between_members_as_percent_of_their_mean_size": 14.8}, "LDA against r²SCAN+rVV10": {"on_each_member's_sign": {"agree": 4, "disagree": 1}, "on_each_pair's_order": {"agree": 9, "disagree": 1}, "mean_difference": -0.172, "mean_absolute_difference_as_percent_of_the_mean_size": 32.5, "mean_absolute_difference_in_changes_between_members_as_percent_of_their_mean_size": 23.1}, "one-shot HSE06 against r²SCAN+rVV10": {"on_each_member's_sign": {"agree": 5, "disagree": 0}, "on_each_pair's_order": {"agree": 9, "disagree": 0, "too_close_to_tell": 1}, "mean_difference": 0.073, "mean_absolute_difference_as_percent_of_the_mean_size": 15.1, "mean_absolute_difference_in_changes_between_members_as_percent_of_their_mean_size": 23.1}}}, {"quantity": "the solution energy in the top layer, against the dopants' and the host's own compounds and free HF and H2O at 0 K, in eV for each atom of the first-named dopant", "methods_and_checks": ["Single points, in VASP unless another code is named, on r²SCAN+rVV10 structures that the learned potential PET-MAD searched, at 0 K with static nuclei. One-shot HSE06 is HSE06's energy and levels on r²SCAN+rVV10's orbitals, without self-consistency. Each member is in the lowest form that was found to keep its phase and its dopants' depth, and their sites in those needn't be alike. r²SCAN+rVV10's segregation energies, against 4 estimated from annealed surfaces (Y in ZrO2 and Al2O3, Ca in MgO and Mg in Al2O3): 143% off on average (our mark is 50%), and 3 are too large in size; 4 of 4 have the right sign. This missed our marks. Their trends across dopants, and the solution energies, are unchecked. A search with twice the effort, from another seed, found a lower form, by over 0.05 eV a cell, in 3 of 35 of the dopants' depths that keep their phase. The largest gain was 1.05 eV a cell, or 70% of their mean solution energy."], "members": [{"member": "monoclinic (P2₁/c), (-111)", "r²SCAN+rVV10": -2.421, "r²SCAN": -2.357, "PBEsol": -2.215, "LDA": -2.479, "one-shot HSE06": -2.332}, {"member": "monoclinic (P2₁/c), (001)", "note": "Its record lists doubts.", "r²SCAN+rVV10": -2.873, "r²SCAN": -2.792, "PBEsol": -2.615, "LDA": -2.891, "one-shot HSE06": -2.757}, {"member": "polar orthorhombic (Pca2₁), (001), with 2 × (OH⁻ added on the polarisation's positive face and H⁺ added on its negative one)", "note": "Its record lists doubts. With the dopants in the middle, the bonds of a face's layer change by 0.33 Å, though the film passes our mark, so the values that count from it include that rearrangement. Its top is the polarisation's negative face.", "r²SCAN+rVV10": -2.832, "r²SCAN": -2.737, "PBEsol": -2.584, "LDA": -2.903, "one-shot HSE06": -2.687}, {"member": "polar orthorhombic (Pca2₁), (100)", "note": "Its record lists doubts.", "r²SCAN+rVV10": -2.561, "r²SCAN": -2.475, "PBEsol": -2.323, "LDA": -2.599, "one-shot HSE06": -2.426}, {"member": "tetragonal (P4₂/nmc), (101)", "note": "Its record lists doubts. With the dopants in the second layer, the F has ended at the top face, so the values there include its own segregation.", "r²SCAN+rVV10": -2.993, "r²SCAN": -2.948, "PBEsol": -2.81, "LDA": -3.102, "one-shot HSE06": -2.926}], "agreement": {"margin": 0.03, "all methods": {"on_each_member's_sign": {"agree": 5, "disagree": 0}, "on_each_pair's_order": {"agree": 9, "disagree": 0, "too_close_to_tell": 1}}, "r²SCAN against r²SCAN+rVV10": {"on_each_member's_sign": {"agree": 5, "disagree": 0}, "on_each_pair's_order": {"agree": 10, "disagree": 0}, "mean_difference": 0.0742, "mean_absolute_difference_as_percent_of_the_mean_size": 2.7, "mean_absolute_difference_in_changes_between_members_as_percent_of_their_mean_size": 8.4}, "PBEsol against r²SCAN+rVV10": {"on_each_member's_sign": {"agree": 5, "disagree": 0}, "on_each_pair's_order": {"agree": 10, "disagree": 0}, "mean_difference": 0.227, "mean_absolute_difference_as_percent_of_the_mean_size": 8.3, "mean_absolute_difference_in_changes_between_members_as_percent_of_their_mean_size": 13.2}, "LDA against r²SCAN+rVV10": {"on_each_member's_sign": {"agree": 5, "disagree": 0}, "on_each_pair's_order": {"agree": 9, "disagree": 0, "too_close_to_tell": 1}, "mean_difference": -0.0588, "mean_absolute_difference_as_percent_of_the_mean_size": 2.1, "mean_absolute_difference_in_changes_between_members_as_percent_of_their_mean_size": 14.8}, "one-shot HSE06 against r²SCAN+rVV10": {"on_each_member's_sign": {"agree": 5, "disagree": 0}, "on_each_pair's_order": {"agree": 10, "disagree": 0}, "mean_difference": 0.11, "mean_absolute_difference_as_percent_of_the_mean_size": 4.0, "mean_absolute_difference_in_changes_between_members_as_percent_of_their_mean_size": 13.9}}}, {"quantity": "the change in the top's vacuum level over the bottom's, with the dopants in the top layer, in eV", "methods_and_checks": [{"for": ["monoclinic (P2₁/c), (-111)", "monoclinic (P2₁/c), (001)", "polar orthorhombic (Pca2₁), (100)", "tetragonal (P4₂/nmc), (101)"], "about": "Single points, in VASP unless another code is named, on r²SCAN+rVV10 structures that the learned potential PET-MAD searched, at 0 K with static nuclei. One-shot HSE06 is HSE06's energy and levels on r²SCAN+rVV10's orbitals, without self-consistency. Each member is in the lowest form that was found to keep its phase and its dopants' depth, and their sites in those needn't be alike. It hasn't been checked against measurements. A search with twice the effort, from another seed, found a lower form, by over 0.05 eV a cell, in 3 of 35 of the dopants' depths that keep their phase. The largest gain was 1.05 eV a cell, or 70% of their mean solution energy. A doped film often has several nearly tied forms, and which is lowest can change the vacuum's step by 1 eV, or as much as its whole size."}, {"for": ["polar orthorhombic (Pca2₁), (001), with 2 × (OH⁻ added on the polarisation's positive face and H⁺ added on its negative one)"], "about": "Single points, in VASP unless another code is named, on r²SCAN+rVV10 structures that the learned potential PET-MAD searched, at 0 K with static nuclei. One-shot HSE06 is HSE06's energy and levels on r²SCAN+rVV10's orbitals, without self-consistency. Each member is in the lowest form that was found to keep its phase and its dopants' depth, and their sites in those needn't be alike. It hasn't been checked against measurements. A search with twice the effort, from another seed, found a lower form, by over 0.05 eV a cell, in 3 of 35 of the dopants' depths that keep their phase. The largest gain was 1.05 eV a cell, or 70% of their mean solution energy. With hydrogen on the faces, the levels depend on which of several nearly tied arrangements is lowest. In 33 of our first 94 watered films with several forms, those within 0.1 eV of each other differed by over 0.5 eV in the vacuum's step, and by up to 1.9 eV, or 30% of an ionisation energy. A doped film often has several nearly tied forms, and which is lowest can change the vacuum's step by 1 eV, or as much as its whole size."}], "members": [{"member": "monoclinic (P2₁/c), (-111)", "r²SCAN+rVV10": -0.91, "r²SCAN": -0.91, "PBEsol": -0.87, "LDA": -0.86}, {"member": "monoclinic (P2₁/c), (001)", "note": "Its record lists doubts. "}, {"member": "polar orthorhombic (Pca2₁), (001), with 2 × (OH⁻ added on the polarisation's positive face and H⁺ added on its negative one)", "note": "Its record lists doubts. With the dopants in the middle, the bonds of a face's layer change by 0.33 Å, though the film passes our mark, so the values that count from it include that rearrangement. Its top is the polarisation's negative face.", "r²SCAN+rVV10": -0.02, "r²SCAN": -0.02, "PBEsol": 0.0, "LDA": 0.01}, {"member": "polar orthorhombic (Pca2₁), (100)", "note": "Its record lists doubts.", "r²SCAN+rVV10": -0.88, "r²SCAN": -0.88, "PBEsol": -0.84, "LDA": -0.85}, {"member": "tetragonal (P4₂/nmc), (101)", "note": "Its record lists doubts. With the dopants in the second layer, the F has ended at the top face, so the values there include its own segregation.", "r²SCAN+rVV10": -0.46, "r²SCAN": -0.45, "PBEsol": -0.44, "LDA": -0.45}]}]}